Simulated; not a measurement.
{"film": "amorphous In–Ga–Zn oxide (In:Ga:Zn = 1:3:6)", "defect": "one H in an oxygen vacancy", "series": "Single H atoms in oxygen vacancies in amorphous In–Ga–Zn oxide (In:Ga:Zn = 1:3:6), from site to site", "method": "Plane-wave PAW DFT in our DFT code, at the one k-point (¼, ¼, ¼) and at the film's own fixed lattice. r²SCAN found the structures, with the middle of a smooth cutoff at 330 eV in the searches and then at 540 eV. HSE06, DD-PBE0 and HISS are single points at those structures, at 510 eV. DD-PBE0 has 1/ε∞ = 0.288 of exact exchange, by the film's calculated ε∞, and HISS is a double range-separated hybrid. An even number of electrons was relaxed without spin, and then tested for a lower magnetic state in r²SCAN, but in the hybrids only at saddles with a narrow gap. \"HSE06, relaxed\" is no single point, but has each structure converged again in HSE06. At each charge DFT relaxed starting structures about the site, and for a full shell that stayed there a learned potential proposed more. The lowest form at the site was taken, which needn't be the lowest in the cell. Where hops were searched, it then settled, step by step, into any lower minimum that it reaches with its electrons kept, either over less than 0.2 eV or, if that minimum is no hop away, by a way no higher than its lowest hop. Values are for the settled form unless they say otherwise. Only forms with the H on metal were searched, and a hydroxyl beside trapped electrons may lie lower. Further electrons count as the defect's if a metal within 4.2 Å of the H has a good share of them, so their trap may be a new bond beside it. Some starts at −1 moved metals or an O by 1 to 3 Å to make room for one, and how fast such a form arises is unknown. The learned potential followed up only the first round of those starts, and only where that gave a new or lower form. A formation energy has the Fermi level at the conduction edge, counts O from ½O₂ and H from ½H₂ at rest, and has Kumagai and Oba's correction for a charge's images. A level (q/q′) is the Fermi level at which those charges tie. Levels are counted from the same method's conduction edge in the perfect cell, with its atoms at rest, so a negative one is in the gap and a positive one in the band. That edge is at Γ, from a 2×2×2 mesh. Electrons that spread over more than a quarter of the atoms are the band's, and give no value. Atoms' shares and charges, lengths and harmonic wavenumbers are r²SCAN's. A free energy adds the ideal gas and three modes for each atom that comes or goes, and no other change in the film's vibrations or edges. To see whether the glass itself had relaxed, each full shell's form was undone, with any missing O put back in the best of up to 25 holes. A form one hop away wasn't, and may include such a gain. It's the end of one of the lowest few hops, and others may end lower. In, Ga and Zn count as bonded to O within 2.65, 2.35 and 2.5 Å, and to H within 2.45, 2.2 and 2.25. A bond to O is broken or made if it passes that by 0.15 Å on both sides. Coordinates are in Å from the O, the vacant site, the H or the middle of two H.", "film's_making": "The film is modelled by 8 cubic, periodic and stoichiometric cells of 154 atoms, with no surface and no hydrogen of their own. A learned potential cooled each from a melt, at 10 K/ps from 1,900 to 700 K, at no pressure. r²SCAN relaxed the cells to zero pressure, though a cube keeps a shear stress of about 1 GPa, and aged them: it put a vacancy (neutral, and +2) or a proton at each O, or a hydride beside each metal atom, relaxed, undid that and relaxed again, and kept any form that was over 0.04 eV lower with no O–O or metal–metal bond. A wider search can still find lower ones. A sputtered or ALD film isn't made so, and its structure may differ.", "known_errors": "At 34 sites r²SCAN's search was repeated with twice the effort and another seed. Of their 60 forms, 49 kept their energy within 0.05 eV. Seven came out lower, by up to 0.4 eV (about 30% of r²SCAN's gap), and four higher, by up to 0.75. Forms in five compositions were relaxed again in cells eight times as large, in r²SCAN at the lower cutoff and with no new search. Some bare vacancies then gave their electrons to the band, and fell by 0.4 to 1.5 eV (30% of r²SCAN's gap or more), so the small cell can hold forms that a film wouldn't. They were all three neutral ones whose filled level lay within 0.3 eV of the conduction edge, three of 13 from there to 0.7, and seven of nine at +1 within 0.6, but none of 13 deeper forms. With electrons kept at the defect, 39 levels moved by 0.05 eV (root mean square; 4% of that gap), and 81 formation energies by 0.06, but 20 others, in which more than five atoms move over 0.5 Å, by 0.18 (15%). At the same structures, 16 r²SCAN levels differed in VASP by 0.04 eV, and 40 formation energies by 0.07 (root mean squares; 3 and 5% of the gap). From each method's conduction edge, 29 levels lay on average 0.57 eV higher in r²SCAN than in the RPA with G₀W₀'s edge, and 0.40 higher in HSE06 (19 and 14% of G₀W₀'s gap). DD-PBE0's and HISS's differed from the RPA's by 2 and 5% of it (root mean squares), though their gaps are 17% wider. Those tests were made before starts that rearrange the film were added at −1. With about twice the starts, that form's energy then stayed within 0.05 eV at 11 of 16 sites, fell at two, by up to 0.7 eV (about half of r²SCAN's gap), and rose at three, by up to 0.5. In cells eight times as large, 20 forms with two electrons trapped beside one H were relaxed again too. Five of the nine whose filled level lay over r²SCAN's conduction edge or within 0.3 eV of it gave them to the band, but none of 11 deeper ones. With their electrons kept, their levels moved by 0.05 eV (root mean square; 3% of r²SCAN's gap). ", "lab_check": "We found no measured thermodynamic level or formation energy of this defect in an amorphous film, so those and their trends with composition are unchecked. In crystalline ZnO, r²SCAN makes H on an O site a shallow donor, as is observed. Five of hydrogen's harmonic wavenumbers in crystalline ZnO and In₂O₃ were 5.3% from measured ones in r²SCAN (root mean square, with the stretches' anharmonicity taken out), which just misses our bar of 5%. This defect's two were 8% low and 5% high. HSE06's gap of amorphous InGaZnO₄ is 21% under measured ones, and DD-PBE0's and HISS's are 8 to 9% over.", "cell": {"atoms": "In7 Ga21 Zn42 O84", "side_Å": 12.53, "film's_density_g/cm³": 5.44}, "site": "cell 3, site 112 (GaZn3), an O that was chosen at random, apart from its cell's others", "that_O_in_the_perfect_film": {"its_metals_(and_how_many_O_each_has)": "Ga at 1.93 Å (4 O), Zn at 1.96 Å (4 O), Zn at 1.99 Å (4 O), Zn at 2.05 Å (4 O)", "Bader_charge_e": -1.31, "electron's_potential_energy_over_the_mean_at_O_eV": -0.09, "atoms_within_3.5_Å_xyz": "O 0.00 0.00 0.00; Ga -1.07 -0.75 -1.42; Zn 0.28 -1.45 1.28; Zn 1.19 0.93 -1.29; Zn -0.48 1.57 1.23; O -0.72 0.84 -2.40; O -1.61 -1.75 1.70; O -2.84 -0.78 -0.91; O -0.49 -2.48 -1.77; Zn -2.89 -0.25 1.23; O 2.68 -0.23 -1.68; O -1.27 2.94 0.14; O 1.06 2.10 2.19; O -1.84 0.97 2.45; O 1.61 -2.67 0.79; O 0.75 -0.87 3.15; Zn -1.84 2.29 -1.63"}, "cell's_gap_eV": {"r²SCAN": 1.51, "HSE06": 2.72, "DD-PBE0": 3.8, "HISS": 3.64, "HSE06, relaxed": 2.77}, "calculated_static_permittivity_in_the_correction": 11.7, "charges": [{"charge": "+1", "starting_structures": "28", "hydrogen_is": "H on metal", "hydrogen": [{"nearest_O_Å": 2.92, "its_metals": "Zn at 1.77 Å (3 O), Zn at 1.84 Å (3 O), Zn at 1.84 Å (3 O)", "Bader_charge_e": -0.47}], "from_the_chosen_site_Å": 0.68, "film's_change": {"furthest_move": "Ga by 0.94 Å", "move_over_0.5_Å": "1 Ga, 1 O and 1 Zn", "bonds_broken": "1 Zn–O", "bonds_made": "1 Ga–O and 1 Zn–O"}, "atoms_within_3.5_Å_xyz": "H 0.00 0.00 0.00; Zn -0.14 -1.53 0.89; Zn 0.57 0.39 -1.70; Zn -0.72 1.32 1.06; O -1.21 0.22 -2.65; O -1.61 2.48 -0.19; O 1.10 -2.80 0.30; O 2.15 -0.64 -2.04; O 0.42 1.75 2.48; O -2.02 -2.01 1.14; O -2.27 0.62 1.99; O 0.17 -1.26 2.82; Zn -3.18 -0.48 0.60; O 0.66 2.32 -2.21; O 2.86 1.80 -0.57; Zn -2.27 1.82 -1.92", "H's_wavenumbers_cm⁻¹": [1204, 1050, 595], "formation_energy_eV": {"r²SCAN": 3.35, "HSE06": 3.52, "DD-PBE0": 4.05, "HISS": 4.3, "HSE06, relaxed": 3.54}, "of_which_the_images'_correction_in_r²SCAN_eV": 0.13, "a_lower_form_one_hop_away": {"hop": "from H on metal to a hydroxyl", "barrier_in_r²SCAN_eV": 1.56, "formation_energy_eV": {"r²SCAN": 3.22, "HSE06": 3.34, "DD-PBE0": 3.89, "HISS": 4.15, "HSE06, relaxed": 3.36}}, "to_add_for_a_free_energy_eV": {"for its O, against 0.2 bar of O₂": {"100 °C": -0.4}, "for its H, against 0.05 bar of H₂": {"100 °C": 0.29}, "note": "Those two gases can't be in equilibrium together. In H₂, water sets a far lower potential for O, which wasn't calculated."}}, {"charge": "0", "starting_structures": "10, of which 6 gave electrons to the conduction band", "hydrogen_is": "H on metal", "hydrogen": [{"nearest_O_Å": 2.294, "its_metals": "Ga at 1.59 Å (3 O), Zn at 1.72 Å (4 O)", "Bader_charge_e": -0.46}], "trapped_electrons": {"of_the_highest_filled_level": "Zn with 2 O has 28% (and gains 0.45 e), Zn with 3 O has 14% (and gains 0.17 e), Zn with 3 O has 6% (and gains 0.14 e)", "closest_of_those_metals": "Zn–Zn at 2.63 Å, against 3.03 in the perfect film"}, "from_the_chosen_site_Å": 0.89, "film's_change": {"furthest_move": "O by 1.86 Å", "move_over_0.5_Å": "1 O", "bonds_broken": "1 Zn–O", "bonds_made": "2 Zn–O"}, "trapped_electrons'_Kohn–Sham_level_eV": {"r²SCAN": -0.79, "HSE06": -1.52, "DD-PBE0": -2.51, "HISS": -2.17, "HSE06, relaxed": -1.44}, "formation_energy_eV": {"r²SCAN": 4.57, "HSE06": 4.55, "DD-PBE0": 4.62, "HISS": 4.92, "HSE06, relaxed": 4.54}}, {"charge": "−1", "starting_structures": "71, of which 35 gave electrons to the conduction band, 4 trapped their charge elsewhere in the film and 3 went to another place or bonding", "hydrogen_is": "H on metal", "hydrogen": [{"nearest_O_Å": 2.313, "its_metals": "Ga at 1.57 Å (3 O), Zn at 1.75 Å (4 O)", "Bader_charge_e": -0.45}], "trapped_electrons": {"of_the_highest_filled_level": "Zn with 2 O has 20% (and gains 0.64 e), Zn with 3 O has 11% (and gains 0.26 e), Zn with 3 O has 11% (and gains 0.30 e)", "closest_of_those_metals": "Zn–Zn at 2.47 Å, against 3.03 in the perfect film"}, "from_the_chosen_site_Å": 1.02, "film's_change": {"furthest_move": "O by 1.96 Å", "move_over_0.5_Å": "1 O and 1 Zn", "bonds_broken": "1 Zn–O", "bonds_made": "2 Zn–O"}, "atoms_within_3.5_Å_xyz": "H 0.00 0.00 0.00; Ga -1.11 -0.04 -1.11; Zn 0.38 -0.23 1.70; Zn 1.19 1.87 -0.58; O 1.03 1.59 1.32; O -0.63 -1.81 -1.56; O -0.62 1.73 -1.73; O 1.55 -1.69 1.26; O -1.52 -0.66 2.17; Zn 0.86 -2.76 -0.11; O -2.86 0.08 -0.61; O 2.69 0.73 -1.21", "H's_wavenumbers_cm⁻¹": [2054, 812, 600], "trapped_electrons'_Kohn–Sham_level_eV": {"r²SCAN": -0.43, "HSE06": -1.13, "DD-PBE0": -2.09, "HISS": -1.68, "HSE06, relaxed": -1.13}, "formation_energy_eV": {"r²SCAN": 4.25, "HSE06": 3.96, "DD-PBE0": 3.59, "HISS": 4.01, "HSE06, relaxed": 3.93}, "of_which_the_images'_correction_in_r²SCAN_eV": 0.1, "to_add_for_a_free_energy_eV": {"for its O, against 0.2 bar of O₂": {"100 °C": -0.4}, "for its H, against 0.05 bar of H₂": {"100 °C": 0.33}, "note": "Those two gases can't be in equilibrium together. In H₂, water sets a far lower potential for O, which wasn't calculated."}}], "level_(+1/−1)_from_the_conduction_edge_eV": {"r²SCAN": 0.45, "HSE06": 0.22, "DD-PBE0": -0.23, "HISS": -0.14, "HSE06, relaxed": 0.19}, "that_level_with_the_lower_forms_one_hop_away_eV": {"r²SCAN": 0.52, "HSE06": 0.31, "DD-PBE0": -0.15, "HISS": -0.07, "HSE06, relaxed": 0.29}, "stable_charge_at_the_conduction_edge,_before_any_hop": {"r²SCAN": "+1", "HSE06": "+1", "DD-PBE0": "−1", "HISS": "−1", "HSE06, relaxed": "+1"}, "those_methods_agree_on_it": false, "formation_energy_of_this_site's_vacancy_with_no_H,_before_any_settling_elsewhere,_by_charge_eV": {"+2": {"r²SCAN": 3.32, "HSE06": 3.67, "DD-PBE0": 4.67, "HISS": 4.83, "HSE06, relaxed": 3.72}, "0": {"r²SCAN": 3.96, "HSE06": 3.89, "DD-PBE0": 4.02, "HISS": 4.46, "HSE06, relaxed": 3.87}}, "energy_of_filling_it_from_H₂,_for_each_H,_with_electrons_at_the_conduction_edge_eV": {"from charge 0 to +1": {"r²SCAN": -0.6, "HSE06": -0.37, "DD-PBE0": 0.04, "HISS": -0.16, "HSE06, relaxed": -0.34}, "from charge +2 to +1": {"r²SCAN": 0.03, "HSE06": -0.16, "DD-PBE0": -0.62, "HISS": -0.54, "HSE06, relaxed": -0.19}}, "note_on_the_runs": "A run of rough relaxations has up to four, with the time of all and the steps of the longest.", "run_times": ["rough r²SCAN relaxations of a search, in our DFT code, 15 runs (154 atoms): 47 to 357 s each on 8 vCPUs (AMD EPYC).", "relaxations with a learned potential, and not DFT, 2 runs (154 atoms): 7 to 9 s each on one shared H100.", "rough r²SCAN relaxations of a search, in our DFT code, 31 runs (154 atoms): 115 to 2,349 s each on 4 vCPUs (AMD EPYC, Intel Xeon).", "r²SCAN relaxation and single point, in our DFT code, 3 runs (154 atoms): 182 to 963 s each on 8 vCPUs (AMD EPYC, Intel Xeon).", "single points in HSE06, DD-PBE0, HISS, with the search for lower states, in our DFT code, 2 runs (154 atoms): 43 to 47 s each on one H200.", "HSE06 relaxation and single point, in our DFT code, 2 runs (154 atoms): 19 to 20 s each on one H200.", "r²SCAN force constants by finite differences, in our DFT code, 3 runs (154 atoms): 227 to 533 s each on 8 vCPUs (AMD EPYC, Intel Xeon).", "single points in HSE06, DD-PBE0, HISS, with the search for lower states, in our DFT code, 2 runs (154 atoms): 63 to 154 s each on one H100.", "HSE06 relaxation and single point, in our DFT code, 2 runs (154 atoms): 25 to 63 s each on one H100.", "the molecule O₂ in each method, in our DFT code (2 atoms): 270 s on 8 vCPUs (AMD EPYC).", "the molecule H₂ in each method, in our DFT code (2 atoms): 46 s on one H200.", "r²SCAN relaxation and single point, in our DFT code (154 atoms): 11 s on one H200.", "single points in r²SCAN, HSE06, DD-PBE0, HISS, with the search for lower states, in our DFT code (154 atoms): 92 s on one H200.", "single points in HSE06, with the search for lower states, in our DFT code (154 atoms): 34 s on one H200."]}